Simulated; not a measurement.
{"formula": "MnSn2Te3", "space_group": "Pnma", "property": "electric field gradients and quadrupole couplings", "method": {"name": "r²SCAN+rVV10", "program": "dft", "known_error": "In our tests on 74 crystals, none a known magnet or with a U, 83 quadrupole couplings lay typically 10% from the measured ones, but small ones can be far off, and in four salts with nearly degenerate d orbitals Fe's Mössbauer splittings were mostly 1.6 to 3 times too large."}, "notes": ["The gradients are for atoms at rest. Vzz is the tensor's principal value of largest size. A coupling is the size of eQVzz/h, for the isotope's tabulated quadrupole moment Q (Stone, IAEA, INDC(NDS)-0833, 2021). A site's number counts its element's sites in the structure's order.", "Spin–orbit coupling is left out, which can move the gradients at and beside Sn and Te. In our tests it moved some heavy elements' by next to nothing, and Bi's in Bi₂Se₃ by over half.", "The gradients are those of the magnetic state, whose order, uneven filling of the orbitals or slight distortion can give a site a gradient or an asymmetry that the structure's symmetry forbids. Where it makes a site's atoms differ, the largest is given. An NQR line leaves out the hyperfine field of that order, which would split it.", "The remaining notes are on the crystal's structure and ground state.", "Without a U, the gap in r²SCAN+rVV10 of a compound with moments on an open d shell can be several times too narrow.", "r²SCAN+rVV10 can choose the wrong magnetic order, or give one to a crystal that really has none."], "values": {"sites": {"Mn": {"Vzz_1e21_V_per_m2": -1.79, "asymmetry": 0.79, "Vzz_axis": "at 18° to its shortest bond (to Te)", "isotope": "55Mn", "quadrupole_coupling_size_MHz": 14.3, "highest_NQR_line_MHz": 3.91}, "Sn1": {"Vzz_1e21_V_per_m2": 8.0, "asymmetry": 0.67}, "Sn2": {"Vzz_1e21_V_per_m2": 12.5, "asymmetry": 0.37}, "Te1": {"Vzz_1e21_V_per_m2": 21.3, "asymmetry": 0.04}, "Te2": {"Vzz_1e21_V_per_m2": -17.4, "asymmetry": 0.09}, "Te3": {"Vzz_1e21_V_per_m2": -10.4, "asymmetry": 0.4}}}, "structure": {"cell": {"a": 9.376, "b": 4.346, "c": 18.856}, "sites": [["Mn", "4c", 0.1422, 0.25, 0.1431], ["Sn", "4c", 0.0842, 0.25, 0.7493], ["Sn", "4c", 0.2221, 0.25, 0.4871], ["Te", "4c", 0.0007, 0.25, 0.9058], ["Te", "4c", 0.2061, 0.25, 0.283], ["Te", "4c", 0.3997, 0.25, 0.0764]], "relaxed_in": "r²SCAN+rVV10", "starting_structure": "a calculated one from the Alexandria database"}, "ground_state": {"method": "r²SCAN+rVV10", "program": "dft", "energy_above_hull_meV_per_atom": 82, "magnetic_order": "antiferromagnetic"}, "notes_on_the_results": {"notes": ["By Löwdin's projections, Mn's d orbitals hold 5.41 electrons, and dxy + dx²−y² − (dxz + dyz)/2 − dz² is −0.02, with z along the axis of Vzz. These counts move charge from anions to cations, so they compare only between sites with like neighbours, and to about 0.03 electron. A positive imbalance makes Vzz more positive, but uneven p orbitals, which aren't counted, often outweigh it."]}, "run_times": {"this_property": ["r²SCAN+rVV10 single point with electric field gradients (48 atoms, 24 k-points, spin-polarised): 5.6 min on 16 vCPUs (AMD EPYC).", "r²SCAN+rVV10 single point (48 atoms, 24 k-points, spin-polarised): 9.0 min on 16 vCPUs (Intel Xeon).", "Together these used 3.9 vCPU-hours."]}}